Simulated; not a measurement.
{"formula": "Na2RaFeV2O8", "space_group": "C2/m", "property": "electric field gradients and quadrupole couplings", "method": {"name": "r²SCAN+U (U = 2.5 eV on Fe and 1 eV on V)", "program": "dft", "known_error": "In our tests on 74 crystals, none a known magnet or with a U, 83 quadrupole couplings lay typically 10% from the measured ones, but small ones can be far off, and in four salts with nearly degenerate d orbitals Fe's Mössbauer splittings were mostly 1.6 to 3 times too large."}, "notes": ["The gradients are for atoms at rest. Vzz is the tensor's principal value of largest size. A coupling is the size of eQVzz/h, for the isotope's tabulated quadrupole moment Q (Stone, IAEA, INDC(NDS)-0833, 2021). A site's number counts its element's sites in the structure's order.", "We haven't compared a gradient at Ra with measurement, so the known error doesn't cover it.", "The gradients are those of the magnetic state, whose order, uneven filling of the orbitals or slight distortion can give a site a gradient or an asymmetry that the structure's symmetry forbids. Where it makes a site's atoms differ, the largest is given. An NQR line leaves out the hyperfine field of that order, which would split it.", "The values leave out spin–orbit coupling.", "The remaining notes are on the crystal's structure and ground state.", "Nearly all the compounds of Ra from which the hull is built are copies of like elements' compounds, so a missing competing phase is likelier than usual.", "In our tests on oxides, the gap in r²SCAN with a U missed measured ones by 0.5 eV on average, and was about as often too wide as too narrow.", "r²SCAN+U can choose the wrong magnetic order, or give one to a crystal that really has none.", "With a U, an order of the d orbitals can distort a crystal far more than it really does."], "caution": "The crystal's structure or ground state is in some doubt; see the notes after the results.", "values": {"sites": {"Na": {"Vzz_1e21_V_per_m2": -0.51, "asymmetry": 0.21, "Vzz_axis": "along c (towards a neighbouring O)", "isotope": "23Na", "quadrupole_coupling_size_MHz": 1.28, "highest_NQR_line_MHz": 0.645}, "Ra": {"Vzz_1e21_V_per_m2": -40.5, "asymmetry": 0.03}, "Fe": {"Vzz_1e21_V_per_m2": 18.7, "asymmetry": 0.07}, "V": {"Vzz_1e21_V_per_m2": -2.16, "asymmetry": 0.14, "isotope": "51V", "quadrupole_coupling_size_MHz": 2.72, "highest_NQR_line_MHz": 0.582}, "O1": {"Vzz_1e21_V_per_m2": 2.52, "asymmetry": 0.31, "isotope": "17O", "quadrupole_coupling_size_MHz": 1.56, "highest_NQR_line_MHz": 0.46}, "O2": {"Vzz_1e21_V_per_m2": 0.98, "asymmetry": 0.11, "isotope": "17O", "quadrupole_coupling_size_MHz": 0.607, "highest_NQR_line_MHz": 0.182}, "O3": {"Vzz_1e21_V_per_m2": 2.79, "asymmetry": 0.25, "isotope": "17O", "quadrupole_coupling_size_MHz": 1.73, "highest_NQR_line_MHz": 0.512}}}, "structure": {"cell": {"a": 9.825, "b": 5.595, "c": 7.167, "beta": 90.02}, "sites": [["Na", "4i", 0.3363, 0, 0.6674], ["Ra", "2a", 0, 0, 0], ["Fe", "2c", 0, 0, 0.5], ["V", "4i", 0.333, 0, 0.2337], ["O", "4i", 0.1701, 0, 0.3179], ["O", "4i", 0.3349, 0, 0.9973], ["O", "8j", 0.0856, 0.2528, 0.6784]], "relaxed_in": "r²SCAN+U (U = 2.5 eV on Fe and 1 eV on V)", "starting_structure": "a guess, made by putting other elements into another crystal's structure, with its cell estimated from like compounds, by learned potentials and a fit to DFT's volumes"}, "ground_state": {"method": "r²SCAN+U", "program": "dft", "energy_above_hull_meV_per_atom": 0, "magnetic_order": "ferromagnetic", "kind_of_order_is_decided_in_this_method": false}, "notes_on_the_results": {"notes": ["The remaining notes are on the crystal's structure and ground state.", "The crystal's relaxation began in space group P-3m1 with 14 atoms in the primitive cell, and didn't keep that symmetry.", "The magnetic order is undecided, since the lowest states are too close to rank with confidence.", "The gap depends on the order: in r²SCAN+U and on the same k-points, another state, with opposed spins and no net moment, has a gap that is 0.07 eV wider.", "The electrons with a U may settle in several states, and this is the lowest that a search found in this cell."]}, "run_times": {"this_property": ["r²SCAN+U single point with electric field gradients (14 atoms, 240 k-points, spin-polarised): 36 s on 16 vCPUs (Intel Xeon)."]}}